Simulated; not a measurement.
{"formula": "ScMg2Pd2Ga", "space_group": "Pmc2_1", "property": "relaxed structure and formation energy", "method": {"name": "r²SCAN", "program": "dft", "known_error": "On alloys and other crystals with few anions or none in our tests, it missed measured formation enthalpies by 0.05 eV per atom and volumes by 1.5% on average. Its competing phases and elements may have used any of our builds. Put on one zero, their energies agreed within 0.13 meV per atom in nine of ten, but about one magnetic run in fifty ended in another state."}, "notes": ["A learned potential took the relaxation's first steps, and DFT finished it. No distortion of lower symmetry was looked for, except any that an order of spins or orbitals brings, so the crystal may be unstable against one.", "The hull is built from a list of measured and predicted phases of these elements, in the same method. Most of those were relaxed by a learned potential and then loosely by DFT, which in a few left the potential's cell as it was.", "In our tests the cohesive energies of 22 transition metals missed by 0.4 eV per atom on average, and a compound carries its elements' errors in proportion.", "The states at the Fermi level are averaged over about 0.1 eV.", "A label such as Mg1 counts that element's sites, in the structure's order.", "The formation energy is relative to hcp Sc (ferromagnetic in r²SCAN, unlike the real metal; the moments lower that metal by about 40 meV per Sc atom), hcp Mg, fcc Pd (ferromagnetic in r²SCAN, unlike the real metal; the moments lower that metal by about 10 meV per Pd atom) and α-Ga.", "Our list of phases has no other structure of this formula, so none was compared."], "values": {"formation_energy_eV_per_atom": -0.658, "energy_above_hull_meV_per_atom": 55, "cohesive_energy_eV_per_atom": 3.74, "band_gap_eV": 0.0, "states_at_fermi_level_per_eV_per_atom": 0.45, "unenhanced_sommerfeld_coefficient_mJ_per_K2_per_mol_of_atoms": 1.06, "density_g_per_cm3": 5.8, "volume_Å3_per_atom": 17.96, "magnetic_order": "none", "dimensions_of_bonding": 3, "is_polar": true, "nearest_neighbours_Å": {"Pd–Ga": 2.56, "Mg–Pd": 2.67, "Sc–Pd": 2.79}, "neighbours": {"Sc": "5 Pd (2 at 2.79, 2 at 2.81 and 1 at 2.83 Å), 4 Ga (2 at 3.04 and 2 at 3.14 Å), 4 Mg (1 at 3.34, 1 at 3.38 and 2 at 3.47 Å) and 2 Sc at 3.64 Å", "Mg1": "4 Pd (1 at 2.67, 2 at 2.68 and 1 at 2.70 Å), 2 Ga at 2.89 Å, 4 Mg (2 at 3.04 and 2 at 3.13 Å) and 2 Sc at 3.34 and 3.38 Å", "Mg2": "5 Pd (2 at 2.77, 2 at 2.95 and 1 at 3.01 Å), 4 Mg (2 at 3.04 and 2 at 3.13 Å), 2 Ga at 3.33 and 3.34 Å and 2 Sc at 3.47 Å", "Pd1": "2 Ga at 2.56 Å, 6 Mg at 2.67 to 2.95 Å and 1 Sc at 2.83 Å", "Pd2": "2 Ga at 2.57 and 2.67 Å, 3 Mg (2 at 2.68 and 1 at 3.01 Å) and 4 Sc (2 at 2.79 and 2 at 2.81 Å)", "Ga": "4 Pd (2 at 2.56, 1 at 2.57 and 1 at 2.67 Å), 2 Mg at 2.89 Å and 4 Sc (2 at 3.04 and 2 at 3.14 Å)"}, "shortest_distances_of_other_pairs_Å": {"Pd–Pd": 3.82, "Ga–Ga": 3.82}, "lowest_mixture_of_other_formulas": [{"formula": "ScMg2Pd3", "space_group": "Cmmm", "share_of_atoms": 0.4, "formation_energy_eV_per_atom": -0.795, "structure_is_from": "Alexandria"}, {"formula": "Mg2Pd", "space_group": "Fd-3m", "share_of_atoms": 0.3, "formation_energy_eV_per_atom": -0.528, "structure_is_from": "the Materials Project"}, {"formula": "Sc3PdGa5", "space_group": "P-62m", "share_of_atoms": 0.3, "formation_energy_eV_per_atom": -0.79, "structure_is_by_analogy": true}], "energy_above_that_mixture_meV_per_atom": 55}, "structure": {"cell": {"a": 3.816, "b": 8.299, "c": 6.806}, "sites": [["Sc", "2a", 0, 0.0775, 0], ["Mg", "2a", 0, 0.3172, 0.4009], ["Mg", "2b", 0.5, 0.4208, 0.0766], ["Pd", "2a", 0, 0.3707, 0.7874], ["Pd", "2b", 0.5, 0.1067, 0.2979], ["Ga", "2b", 0.5, 0.1862, 0.6775]], "relaxed_in": "r²SCAN", "before_relaxation": {"source": "a calculated one from the Alexandria database", "space_group": "Pmc2_1", "cell": {"a": 3.852, "b": 8.374, "c": 6.811}, "sites": [["Sc", "2a", 0, 0.0761, 0], ["Mg", "2a", 0, 0.3172, 0.4], ["Mg", "2b", 0.5, 0.4196, 0.0762], ["Pd", "2a", 0, 0.3724, 0.7876], ["Pd", "2b", 0.5, 0.1085, 0.2958], ["Ga", "2b", 0.5, 0.1868, 0.6803]]}}, "notes_on_the_results": {"notes": ["No lower state came from starting with parallel or opposed spins."]}, "run_times": {"relaxation_and_ground_state": ["The learned potential PET-MAD, first guess at the structure, which DFT may not use (12 atoms): 10 s on 4 vCPUs (AMD EPYC).", "r²SCAN single point, 7 runs (12 atoms): from 22 s (168 k-points, light settings) to 50 s (168 k-points, spin-polarised, light settings) on 4 vCPUs (Intel Xeon), summing to 4.2 min.", "r²SCAN single point, 6 runs: from 14 s (12 atoms, 168 k-points, spin-polarised, light settings) to 35 s (24 atoms, 100 k-points, spin-polarised, light settings) on 16 vCPUs (Intel Xeon), summing to 2.5 min.", "r²SCAN relaxation, 2 runs (12 atoms): 21 s (420 k-points, 4 steps) and 27 s (168 k-points, 6 steps) on 16 vCPUs (Intel Xeon).", "r²SCAN single point with band energies (12 atoms, 200 k-points, bands at 195 k-points): 12 s on 16 vCPUs (AMD EPYC).", "Together these used 74 vCPU-minutes."]}}